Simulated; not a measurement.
{"subject": "A step of wet etching: the Si–O bond of Si(OSiH₃)₂(OH)–OSiH₃, attacked in water by water, helped by H₃PO₄, with 3 further water molecules", "context": "The cluster is a free molecule that stands for one site of SiO₂, with no lattice to hold it. The etchant is met in hot phosphoric acid. Clusters and etchants are crossed systematically, so this needn't be a workable etch, and one step's rate isn't a film's etch rate.", "cluster_smiles": "O[Si:1](O[SiH3])(O[SiH3])[O:2][SiH3]", "etchant_smiles": "[OH2:3].OP(O)(O)=O", "numbered_atoms": "1 is the centre, 2 leaves it, and 3 or an atom like it attacks. Protons on N, O, S and halogens are free to move, so the names are of the starting forms.", "total_charge": 0, "method": {"search": "A learned potential (OrbMol-v2), with a correction for the solvent that we fitted to DFT, searched at random for the complexes, intermediates and saddles, with protons passing directly or by way of the other molecules. It kept only paths on which the named etchant breaks the named bond, though a water may bind the centre too, and which leave the cluster's other bonds whole. So an attack by another of the molecules, on another bond or on a capping group may be faster. Most of that search ran on a quicker network that we taught to copy the potential, which then refined the lowest. All structures are closed shells, so no path by way of radicals, or of the solid's own electrons and holes, was searched.", "structures_and_vibrations": "B3LYP-D4 in PySCF, in a C-PCM continuum of water with SMD's radii (but at least 2 Å for metals), then converged the lowest candidates, followed each saddle downhill to both its ends by relaxations in short steps, and gave the vibrations, by differences of its forces. Its basis is def2-SVP on H to F, and def2-TZVP on heavier atoms without the main groups' f functions, with diffuse functions on N, chalcogens and halogens. Every structure, vibration and energy here is from DFT or beyond. ", "energies": "Final energies are single points by PySCF, in the def2-TZVPD basis with density fitting, in SMD's continuum of water at 25 °C, with SMD18's radii for Br and I and at least 2 Å for each metal. Elements past Kr have def2's scalar-relativistic core potentials, and there is no other relativity, no spin–orbit coupling and no counterpoise correction. The second continuum is C-PCM, with 1.2 times the van der Waals radii (1.32 Å for H, and at least 2.4 Å for metals) and no surface tensions. The values in a vacuum are on the same structures. There most ions with two or more negative charges don't bind their last electrons, which only the basis holds in. CCSD(T) is a composite estimate of its basis limit in a vacuum, with ωB97M-V's solvation energy added: Hartree–Fock in quadruple zeta, MP2's correlation extrapolated from triple and quadruple zeta (both by PySCF), and Psi4's DLPNO-CCSD(T) less its local MP2 in triple zeta, with its normal cut-offs, but for a tight one on pairs and looser ones on triples. The bases are jun-cc-pV(n+d)Z for H, B to F and Al to Cl, cc-pwCVnZ for the d block, and aug-cc-pwCVnZ less its highest diffuse shell for the heavier p block, with core potentials from Cu on. The d block's outer cores and the heavier p block's d shells are correlated, and other cores are frozen. On 14 small reactions of ours, the local approximation was 0.014 eV (0.6% of their mean size) from canonical CCSD(T) on average, and at most 0.04 eV (3%), and bound every complex a little too weakly.", "charges_and_bond_orders": "Charges, Wiberg's bond orders (both in intrinsic atomic orbitals) and frontier levels are ωB97M-V's in SMD. Atoms are numbered by their lines in that point's own structure, and angles are in degrees.", "free_energies": "A free energy adds to each method's energy the zero-point and thermal terms of a rigid rotor and harmonic oscillator, with Grimme's free-rotor entropy for soft modes, at 1 mol/L. Each state is the lowest arrangement that was found for it, with no symmetry number or entropy of conformers, so values are for one bond. Changes of conformer and of hydrogen bonds, the moves of protons away from an intermediate's centre or within the reactants' and products' complexes, and a metal's uptake of water are all taken to be fast.", "barriers_and_rates": "The barrier is the largest rise in free energy along the path, from the separate reactants, their complex, or any intermediate that is reached before that rise's top. B3LYP-D4, with estimated thermal terms, judges which minima off the path are so reached. But where such a minimum seemed deep enough to raise the barrier, and its way in lay within about 30 kJ/mol of that top, ωB97M-V at 25 °C settles it for all methods. Every method's barrier is along the path that is lowest by ωB97M-V, which needn't be its own lowest. Rates are Eyring's, with no tunnelling or recrossing. The continuum is that of pure water at 25 °C at every temperature, which is a rough stand-in for a hot or concentrated bath, and its own entropy is counted in the energy. Bringing molecules together costs a gas's entropy here, so a barrier from the separate reactants probably grows too fast with temperature, by roughly 15 kJ/mol in 100 K, and these rates give no reliable activation energy."}, "known_errors": "These calculations missed their check against measurements, in every method. On 31 measured rates of molecules in water, ωB97M-V's barriers are 13 kJ/mol (17%) off on average, which is over a hundredfold in rate. It orders 49 of 53 clearly different pairs of molecules' rates rightly, but its differences are about as far off as the measured ones are large. Against 19 etch rates of Si, Ge and their compounds, each taken as one site's barrier, it's 27 kJ/mol (30%) off, and orders only 16 of 21 clear pairs rightly, so it doesn't predict selectivities. Its 22 activation energies are 30 kJ/mol (51%) too low on average. No molecule tested an oxidation, fluoride's attack on Si, or any bond of Si or Ge but Si–O, and nothing tested HfO₂, ZrO₂, a low-k film or any III–V compound but AlN. For Si–O bonds, ωB97M-V's barriers are 13 kJ/mol (19%) too high on average for four methylsiloxanes with H₃O⁺ and OH⁻, but 30 (30%) too low against six etch rates of silica. Water's own path also runs in such a bath, so a barrier above water's doesn't mean that this etchant slows the step. In our own tests, three new searches in place of the one, with an earlier and less thorough way of following them up, moved 102 barriers by 4 kJ/mol (6%) on average, 13 of them by over 10, and by at most 26. Converging and vibrating the structures again in a triple-zeta basis on every atom moved 21 smaller cases' barriers by 1.2 kJ/mol (1.4%) on average, and by at most 4. The forces leave out the grid's response. Adding it, on a finer grid, moved 34 structures' free energies by 0.3 kJ/mol on average (0.4% of a typical barrier), and by at most 3.", "separate_reactants": {"about": "The zero of every level is the cluster alone at 1 mol/L, and the etchant together with its waters at 1 mol/L, each in the continuum.", "cluster": {"centre": "Si2", "centre's_charge": 1.96, "centre's_neighbours": [{"atoms": "Si2–O7", "group": "O(Si), which leaves", "length_ang": 1.622, "bond_order": 0.72, "charge": -1.02, "hydrogen_bonds_accepted": 0}, {"atoms": "Si2–O1", "group": "OH", "length_ang": 1.63, "bond_order": 0.76, "charge": -0.91, "hydrogen_bonds_accepted": 0, "angle_from_the_leaving_atom": 111}, {"atoms": "Si2–O3", "group": "O(Si)", "length_ang": 1.622, "bond_order": 0.72, "charge": -1.02, "hydrogen_bonds_accepted": 0, "angle_from_the_leaving_atom": 109}, {"atoms": "Si2–O5", "group": "O(Si)", "length_ang": 1.616, "bond_order": 0.73, "charge": -1.02, "hydrogen_bonds_accepted": 0, "angle_from_the_leaving_atom": 110}], "highest_filled_eV": -11.045, "lowest_empty_eV": 0.694}, "etchant_with_its_waters": {"molecules": "H₃PO₄ + 4 H₂O", "highest_filled_eV": -11.133}}, "mechanism": "associative: the centre takes a new group, and the bond breaks afterwards", "lowest_path_found": [{"point": "the reactants' complex", "molecules": "Si₄H₁₀O₄ + H₃PO₄ + 4 H₂O", "free_energy_at_25_C_kJ_per_mol": {"PBE0-D3(BJ)": 32.6, "r²SCAN-D4": 31.9, "LC-ωPBE-D3(BJ)": 32.6}, "centre": "Si2", "centre's_charge": 1.95, "centre's_neighbours": [{"atoms": "Si2–O7", "group": "O(Si), which leaves", "length_ang": 1.611, "bond_order": 0.75, "charge": -1.01, "hydrogen_bonds_accepted": 0}, {"atoms": "Si2–O1", "group": "OH", "length_ang": 1.644, "bond_order": 0.71, "charge": -0.85, "hydrogen_bonds_accepted": 2, "angle_from_the_leaving_atom": 110}, {"atoms": "Si2–O3", "group": "O(Si)", "length_ang": 1.626, "bond_order": 0.72, "charge": -1.0, "hydrogen_bonds_accepted": 1, "angle_from_the_leaving_atom": 110}, {"atoms": "Si2–O5", "group": "O(Si)", "length_ang": 1.609, "bond_order": 0.76, "charge": -1.01, "hydrogen_bonds_accepted": 0, "angle_from_the_leaving_atom": 111}]}, {"point": "saddle 1", "what": "Between the two ends of its descents, Si2–O17 forms.", "unstable_mode_per_cm": "87i", "that_mode_mostly_changes": ["Si2–O17"], "free_energy_at_25_C_kJ_per_mol": {"PBE0-D3(BJ)": 58.2, "r²SCAN-D4": 54.7, "LC-ωPBE-D3(BJ)": 58.2}, "centre": "Si2", "centre's_charge": 1.89, "centre's_neighbours": [{"atoms": "Si2–O7", "group": "O(Si), which leaves", "length_ang": 1.633, "bond_order": 0.72, "charge": -1.01, "hydrogen_bonds_accepted": 0}, {"atoms": "Si2–O1", "group": "OH", "length_ang": 1.663, "bond_order": 0.71, "charge": -0.85, "hydrogen_bonds_accepted": 1, "angle_from_the_leaving_atom": 118}, {"atoms": "Si2–O3", "group": "O(Si)", "length_ang": 1.649, "bond_order": 0.68, "charge": -1.0, "hydrogen_bonds_accepted": 1, "angle_from_the_leaving_atom": 118}, {"atoms": "Si2–O5", "group": "O(Si)", "length_ang": 1.675, "bond_order": 0.65, "charge": -1.02, "hydrogen_bonds_accepted": 0, "angle_from_the_leaving_atom": 100}, {"atoms": "Si2–O17", "group": "OH₂", "length_ang": 2.22, "bond_order": 0.23, "charge": -0.71, "hydrogen_bonds_accepted": 0, "angle_from_the_leaving_atom": 80}]}, {"point": "intermediate 1", "what": "an adduct", "molecules": "Si₄H₁₂O₅ + H₃PO₄ + 3 H₂O", "free_energy_at_25_C_kJ_per_mol": {"PBE0-D3(BJ)": 56.6, "r²SCAN-D4": 53.0, "LC-ωPBE-D3(BJ)": 56.2}, "centre": "Si2", "centre's_charge": 1.88, "centre's_neighbours": [{"atoms": "Si2–O7", "group": "O(Si), which leaves", "length_ang": 1.644, "bond_order": 0.71, "charge": -1.01, "hydrogen_bonds_accepted": 0}, {"atoms": "Si2–O1", "group": "OH", "length_ang": 1.672, "bond_order": 0.69, "charge": -0.85, "hydrogen_bonds_accepted": 1, "angle_from_the_leaving_atom": 120}, {"atoms": "Si2–O3", "group": "O(Si)", "length_ang": 1.661, "bond_order": 0.66, "charge": -1.0, "hydrogen_bonds_accepted": 1, "angle_from_the_leaving_atom": 119}, {"atoms": "Si2–O5", "group": "O(Si)", "length_ang": 1.696, "bond_order": 0.62, "charge": -1.02, "hydrogen_bonds_accepted": 0, "angle_from_the_leaving_atom": 97}, {"atoms": "Si2–O17", "group": "OH₂", "length_ang": 2.035, "bond_order": 0.32, "charge": -0.69, "hydrogen_bonds_accepted": 0, "angle_from_the_leaving_atom": 83}]}, {"point": "saddle 2", "what": "Between the two ends of its descents, Si2–O7 breaks, H32 moves from O13 to O7 and H36 moves from O16 to O14.", "unstable_mode_per_cm": "374i", "that_mode_mostly_changes": ["O16–H36", "O14–H36"], "free_energy_at_25_C_kJ_per_mol": {"PBE0-D3(BJ)": 67.0, "r²SCAN-D4": 57.1, "LC-ωPBE-D3(BJ)": 66.3}, "centre": "Si2", "centre's_charge": 1.86, "centre's_neighbours": [{"atoms": "Si2–O7", "group": "O(Si), which leaves", "length_ang": 1.807, "bond_order": 0.49, "charge": -0.97, "hydrogen_bonds_accepted": 1}, {"atoms": "Si2–O1", "group": "OH", "length_ang": 1.688, "bond_order": 0.68, "charge": -0.87, "hydrogen_bonds_accepted": 1, "angle_from_the_leaving_atom": 90}, {"atoms": "Si2–O3", "group": "O(Si)", "length_ang": 1.67, "bond_order": 0.67, "charge": -1.0, "hydrogen_bonds_accepted": 0, "angle_from_the_leaving_atom": 87}, {"atoms": "Si2–O5", "group": "O(Si)", "length_ang": 1.73, "bond_order": 0.58, "charge": -1.03, "hydrogen_bonds_accepted": 0, "angle_from_the_leaving_atom": 178}, {"atoms": "Si2–O16", "group": "OH", "length_ang": 1.715, "bond_order": 0.6, "charge": -0.8, "hydrogen_bonds_accepted": 1, "angle_from_the_leaving_atom": 88}], "other_changing_bonds": [{"atoms": "O7–H32", "length_ang": 1.44, "bond_order": 0.22}, {"atoms": "O13–H32", "length_ang": 1.055, "bond_order": 0.6}, {"atoms": "O14–H36", "length_ang": 1.139, "bond_order": 0.49}, {"atoms": "O16–H36", "length_ang": 1.284, "bond_order": 0.34}]}, {"point": "the products' complex", "molecules": "Si₃H₈O₄ + H₃PO₄ + SiH₄O + 3 H₂O", "free_energy_at_25_C_kJ_per_mol": {"PBE0-D3(BJ)": 18.9, "r²SCAN-D4": 17.5, "LC-ωPBE-D3(BJ)": 25.8}, "centre": "Si2", "centre's_charge": 1.95, "centre's_neighbours": [{"atoms": "Si2–O7", "group": "OH(Si), which leaves", "length_ang": 4.47, "bond_order": 0, "charge": -0.88, "hydrogen_bonds_accepted": 2}, {"atoms": "Si2–O1", "group": "OH", "length_ang": 1.641, "bond_order": 0.72, "charge": -0.88, "hydrogen_bonds_accepted": 1}, {"atoms": "Si2–O3", "group": "O(Si)", "length_ang": 1.616, "bond_order": 0.73, "charge": -1.01, "hydrogen_bonds_accepted": 0}, {"atoms": "Si2–O5", "group": "O(Si)", "length_ang": 1.64, "bond_order": 0.69, "charge": -1.01, "hydrogen_bonds_accepted": 1}, {"atoms": "Si2–O15", "group": "OH", "length_ang": 1.614, "bond_order": 0.8, "charge": -0.93, "hydrogen_bonds_accepted": 0}]}], "barrier": {"at_25_C_kJ_per_mol": {"ωB97M-V": 71.8, "PBE0-D3(BJ)": 67.0, "r²SCAN-D4": 57.1, "LC-ωPBE-D3(BJ)": 66.3, "ωB97M-V in C-PCM": 68.7}, "range_over_the_methods_kJ_per_mol": 14.7, "that_range_as_percent_of_ωB97M-V's_barrier": 20, "by_ωB97M-V_it_runs": "from the separate reactants to saddle 2", "its_parts_by_ωB97M-V_kJ_per_mol": {"energy_in_a_vacuum": -41.3, "the_continuum": 49.4, "zero_point_energy": -1.7, "thermal_enthalpy": -5.4, "minus_T_times_entropy": 70.8}, "the_same_rise_by_the_structures'_B3LYP-D4_kJ_per_mol": 77.4}, "rates": [{"celsius": 25, "barrier_by_ωB97M-V_kJ_per_mol": 71.8, "log10_of_the_rate_per_second_with_1_mol_per_L_of_etchant": {"ωB97M-V": 0.2, "PBE0-D3(BJ)": 1.1, "r²SCAN-D4": 2.8, "LC-ωPBE-D3(BJ)": 1.2, "ωB97M-V in C-PCM": 0.8}, "log10_of_the_dilute_rate_constant_from_the_separate_reactants_by_ωB97M-V_L_per_mol_s": 0.2}, {"celsius": 80, "barrier_by_ωB97M-V_kJ_per_mol": 84.5, "log10_of_the_rate_per_second_with_1_mol_per_L_of_etchant": {"ωB97M-V": 0.4, "PBE0-D3(BJ)": 1.1, "r²SCAN-D4": 2.5, "LC-ωPBE-D3(BJ)": 1.2, "ωB97M-V in C-PCM": 0.8}}, {"celsius": 160, "barrier_by_ωB97M-V_kJ_per_mol": 102.9, "log10_of_the_rate_per_second_with_1_mol_per_L_of_etchant": {"ωB97M-V": 0.5, "PBE0-D3(BJ)": 1.1, "r²SCAN-D4": 2.3, "LC-ωPBE-D3(BJ)": 1.2, "ωB97M-V in C-PCM": 0.9}}], "another_path": {"mechanism": "associative: the centre takes a new group, and the bond breaks afterwards", "points": ["the reactants' complex", "saddle 1", "intermediate 1", {"point": "saddle 3", "what": "Between the two ends of its descents, H36 moves from O16 to O14.", "unstable_mode_per_cm": "562i", "that_mode_mostly_changes": ["O14–H36", "O16–H36"], "free_energy_at_25_C_kJ_per_mol": {"ωB97M-V": 79.6, "PBE0-D3(BJ)": 71.3, "r²SCAN-D4": 63.7, "LC-ωPBE-D3(BJ)": 72.7}, "centre": "Si2", "centre's_charge": 1.86, "centre's_neighbours": [{"atoms": "Si2–O7", "group": "O(Si), which leaves", "length_ang": 1.788, "bond_order": 0.51, "charge": -0.99, "hydrogen_bonds_accepted": 1}, {"atoms": "Si2–O1", "group": "OH", "length_ang": 1.689, "bond_order": 0.67, "charge": -0.86, "hydrogen_bonds_accepted": 1, "angle_from_the_leaving_atom": 90}, {"atoms": "Si2–O3", "group": "O(Si)", "length_ang": 1.668, "bond_order": 0.67, "charge": -1.01, "hydrogen_bonds_accepted": 0, "angle_from_the_leaving_atom": 89}, {"atoms": "Si2–O5", "group": "O(Si)", "length_ang": 1.724, "bond_order": 0.58, "charge": -1.03, "hydrogen_bonds_accepted": 0, "angle_from_the_leaving_atom": 176}, {"atoms": "Si2–O16", "group": "OH₂", "length_ang": 1.725, "bond_order": 0.58, "charge": -0.76, "hydrogen_bonds_accepted": 0, "angle_from_the_leaving_atom": 87}], "other_changing_bonds": [{"atoms": "O14–H36", "length_ang": 1.221, "bond_order": 0.41}, {"atoms": "O16–H36", "length_ang": 1.185, "bond_order": 0.42}]}, {"point": "intermediate 2", "what": "an adduct", "molecules": "Si₄H₁₁O₅⁻ + H₃PO₄ + H₃O⁺ + 2 H₂O", "free_energy_at_25_C_kJ_per_mol": {"ωB97M-V": 79.2, "PBE0-D3(BJ)": 73.2, "r²SCAN-D4": 66.5, "LC-ωPBE-D3(BJ)": 74.2}, "centre": "Si2", "centre's_charge": 1.85, "centre's_neighbours": [{"atoms": "Si2–O7", "group": "O(Si), which leaves", "length_ang": 1.811, "bond_order": 0.49, "charge": -0.98, "hydrogen_bonds_accepted": 1}, {"atoms": "Si2–O1", "group": "OH", "length_ang": 1.704, "bond_order": 0.64, "charge": -0.85, "hydrogen_bonds_accepted": 1, "angle_from_the_leaving_atom": 89}, {"atoms": "Si2–O3", "group": "O(Si)", "length_ang": 1.673, "bond_order": 0.66, "charge": -1.0, "hydrogen_bonds_accepted": 0, "angle_from_the_leaving_atom": 88}, {"atoms": "Si2–O5", "group": "O(Si)", "length_ang": 1.734, "bond_order": 0.57, "charge": -1.03, "hydrogen_bonds_accepted": 0, "angle_from_the_leaving_atom": 179}, {"atoms": "Si2–O16", "group": "OH", "length_ang": 1.688, "bond_order": 0.66, "charge": -0.85, "hydrogen_bonds_accepted": 1, "angle_from_the_leaving_atom": 88}]}, {"point": "saddle 4", "what": "Between the two ends of its descents, H32 moves from O13 to O7.", "unstable_mode_per_cm": "591i", "that_mode_mostly_changes": ["O7–H32", "O13–H32"], "free_energy_at_25_C_kJ_per_mol": {"ωB97M-V": 76.4, "PBE0-D3(BJ)": 68.8, "r²SCAN-D4": 61.8, "LC-ωPBE-D3(BJ)": 70.2}, "note": "By ωB97M-V, with the thermal terms, it lies under a neighbouring minimum, and so is no barrier from that side.", "centre": "Si2", "centre's_charge": 1.86, "centre's_neighbours": [{"atoms": "Si2–O7", "group": "O(Si), which leaves", "length_ang": 1.868, "bond_order": 0.43, "charge": -0.92, "hydrogen_bonds_accepted": 1}, {"atoms": "Si2–O1", "group": "OH", "length_ang": 1.695, "bond_order": 0.65, "charge": -0.85, "hydrogen_bonds_accepted": 1, "angle_from_the_leaving_atom": 88}, {"atoms": "Si2–O3", "group": "O(Si)", "length_ang": 1.666, "bond_order": 0.66, "charge": -1.0, "hydrogen_bonds_accepted": 0, "angle_from_the_leaving_atom": 85}, {"atoms": "Si2–O5", "group": "O(Si)", "length_ang": 1.719, "bond_order": 0.59, "charge": -1.03, "hydrogen_bonds_accepted": 0, "angle_from_the_leaving_atom": 179}, {"atoms": "Si2–O16", "group": "OH", "length_ang": 1.678, "bond_order": 0.68, "charge": -0.86, "hydrogen_bonds_accepted": 1, "angle_from_the_leaving_atom": 87}], "other_changing_bonds": [{"atoms": "O7–H32", "length_ang": 1.228, "bond_order": 0.39}, {"atoms": "O13–H32", "length_ang": 1.18, "bond_order": 0.44}]}, {"point": "intermediate 3", "what": "an adduct", "molecules": "Si₄H₁₂O₅ + H₂PO₄⁻ + H₃O⁺ + 2 H₂O", "free_energy_at_25_C_kJ_per_mol": {"ωB97M-V": 78.7, "PBE0-D3(BJ)": 73.9, "r²SCAN-D4": 69.8, "LC-ωPBE-D3(BJ)": 74.9}, "centre": "Si2", "centre's_charge": 1.87, "centre's_neighbours": [{"atoms": "Si2–O7", "group": "OH(Si), which leaves", "length_ang": 2.022, "bond_order": 0.32, "charge": -0.85, "hydrogen_bonds_accepted": 0}, {"atoms": "Si2–O1", "group": "OH", "length_ang": 1.678, "bond_order": 0.68, "charge": -0.86, "hydrogen_bonds_accepted": 1, "angle_from_the_leaving_atom": 85}, {"atoms": "Si2–O3", "group": "O(Si)", "length_ang": 1.651, "bond_order": 0.68, "charge": -1.0, "hydrogen_bonds_accepted": 0, "angle_from_the_leaving_atom": 82}, {"atoms": "Si2–O5", "group": "O(Si)", "length_ang": 1.691, "bond_order": 0.62, "charge": -1.02, "hydrogen_bonds_accepted": 0, "angle_from_the_leaving_atom": 179}, {"atoms": "Si2–O16", "group": "OH", "length_ang": 1.661, "bond_order": 0.71, "charge": -0.87, "hydrogen_bonds_accepted": 1, "angle_from_the_leaving_atom": 84}]}, {"point": "saddle 5", "what": "Between the two ends of its descents, Si2–O7 breaks.", "unstable_mode_per_cm": "116i", "that_mode_mostly_changes": ["Si2–O7"], "free_energy_at_25_C_kJ_per_mol": {"ωB97M-V": 92.0, "PBE0-D3(BJ)": 91.2, "r²SCAN-D4": 85.5, "LC-ωPBE-D3(BJ)": 93.1}, "centre": "Si2", "centre's_charge": 1.91, "centre's_neighbours": [{"atoms": "Si2–O7", "group": "OH(Si), which leaves", "length_ang": 2.311, "bond_order": 0.19, "charge": -0.87, "hydrogen_bonds_accepted": 0}, {"atoms": "Si2–O1", "group": "OH", "length_ang": 1.657, "bond_order": 0.72, "charge": -0.86, "hydrogen_bonds_accepted": 1, "angle_from_the_leaving_atom": 79}, {"atoms": "Si2–O3", "group": "O(Si)", "length_ang": 1.652, "bond_order": 0.68, "charge": -1.02, "hydrogen_bonds_accepted": 0, "angle_from_the_leaving_atom": 178}, {"atoms": "Si2–O5", "group": "O(Si)", "length_ang": 1.63, "bond_order": 0.71, "charge": -1.0, "hydrogen_bonds_accepted": 0, "angle_from_the_leaving_atom": 77}, {"atoms": "Si2–O9", "group": "OH", "length_ang": 1.668, "bond_order": 0.68, "charge": -0.84, "hydrogen_bonds_accepted": 2, "angle_from_the_leaving_atom": 78}]}, "the products' complex"], "barrier_at_25_C_kJ_per_mol": {"ωB97M-V": 92.0, "PBE0-D3(BJ)": 91.2, "r²SCAN-D4": 85.5, "LC-ωPBE-D3(BJ)": 93.1, "ωB97M-V in C-PCM": 100.7}}, "net_reaction": {"about": "That bond's reaction with the neutral reagent, between separate molecules in the continuum with no explicit water, each at 1 mol/L but for water, which is pure. Against eight measured equilibria, ωB97M-V's net reactions are 28 kJ/mol (109%) too favourable for the four in which HF replaces a borate's OH, and 6 (47%) off on average for the rest.", "smiles": "O + O[Si](O[SiH3])(O[SiH3])O[SiH3] >> O[SiH3] + O[Si](O)(O[SiH3])O[SiH3]", "free_energy_at_25_C_kJ_per_mol": {"ωB97M-V": 3.9, "PBE0-D3(BJ)": 5.3, "r²SCAN-D4": 3.0, "LC-ωPBE-D3(BJ)": 7.3, "CCSD(T)": 6.0}}, "other_saddles_or_held_points": {"about": "These are the structures' own B3LYP-D4 energies, with no thermal terms, above the reactants' complex. None is on the paths above.", "list": [{"between": ["the products' complex", "intermediate 2"], "is_a_saddle": true, "energy_kJ_per_mol": 45.7, "changing_bonds_ang": ["Si–O 1.87", "O–H 1.24", "O–H 1.17"]}, {"between": ["the reactants' complex", "intermediate 2"], "is_a_saddle": true, "energy_kJ_per_mol": 46.6, "changing_bonds_ang": ["Si–O 1.84", "O–H 1.16", "O–H 1.27"]}, {"between": ["the products' complex", "an adduct"], "is_a_saddle": true, "energy_kJ_per_mol": 51.1, "changing_bonds_ang": ["Si–O 1.95", "O–H 1.20", "O–H 1.21", "O–H 1.58"]}]}, "starts_in_the_search": 9465, "series": ["Si–OSiH₃, with OH or OSiH₃ on the centre, in which what changes is the number of OSiH₃ groups on the centre", "Si(OSiH₃)₂R–OSiH₃, in which what changes is the group R on the centre", "Si(OH)–OSiH₃, with OSiH₃ or NHSiH₃ on the centre, in which what changes is the number of NHSiH₃ groups on the centre", "M(OSiH₃)₂(OH)–OSiH₃, in which what changes is the element M", "Si(OSiH₃)₂(OH)–OSiH₃ with each etchant"], "structures_ang": {"the separate cluster": ["O -2.136 1.673 -0.412", "Si -0.853 0.694 -0.181", "O -0.679 -0.334 -1.424", "Si -0.400 -1.881 -1.924", "O -1.164 -0.119 1.180", "Si -0.639 -0.753 2.608", "O 0.509 1.562 -0.025", "Si 2.131 1.660 -0.311", "H -2.162 2.243 -1.194", "H -0.120 -2.741 -0.749", "H 0.766 -1.879 -2.837", "H -1.598 -2.378 -2.639", "H -0.802 -2.225 2.562", "H 0.788 -0.408 2.813", "H -1.459 -0.191 3.706", "H 2.403 2.894 -1.083", "H 2.575 0.473 -1.080", "H 2.839 1.712 0.989"], "the reactants' complex": ["O -0.480 -0.996 1.487", "Si -1.648 -1.046 0.332", "O -0.948 -0.443 -1.006", "Si -1.030 0.909 -1.984", "O -2.111 -2.567 0.087", "Si -2.543 -3.839 -0.873", "O -2.896 -0.123 0.766", "Si -4.518 0.131 0.951", "O 1.017 -2.199 -2.104", "O 3.007 -0.754 -1.308", "P 2.703 0.146 -0.063", "O 2.160 -0.796 1.083", "O 4.139 0.556 0.383", "O 1.774 1.283 -0.331", "O 2.560 3.891 -0.031", "O 4.368 2.770 1.649", "O 0.099 1.962 1.807", "H -0.621 -1.452 2.332", "H -2.301 0.844 -2.743", "H 0.115 0.845 -2.913", "H -1.008 2.138 -1.166", "H -1.667 -4.987 -0.549", "H -3.956 -4.182 -0.593", "H -2.382 -3.459 -2.295", "H -4.768 0.550 2.348", "H -5.251 -1.123 0.654", "H -4.936 1.199 0.016", "H 0.987 -3.051 -1.640", "H 0.260 -1.689 -1.752", "H 2.239 -1.346 -1.626", "H 1.171 -0.844 1.191", "H 4.223 1.420 0.936", "H 2.215 2.985 -0.216", "H 1.817 4.367 0.371", "H 4.025 2.727 2.555", "H 3.712 3.318 1.142", "H -0.210 1.079 2.063", "H 0.681 1.776 1.039"], "saddle 1": ["O -0.262 -0.955 1.395", "Si -1.499 -0.611 0.338", "O -1.101 -0.518 -1.259", "Si -1.384 0.547 -2.505", "O -2.249 -2.108 0.356", "Si -2.715 -3.251 -0.726", "O -2.723 0.331 0.867", "Si -4.313 0.082 1.246", "O 1.104 -2.204 -1.862", "O 3.193 -1.024 -0.927", "P 2.934 0.143 0.082", "O 2.321 -0.454 1.407", "O 4.381 0.571 0.457", "O 2.065 1.231 -0.471", "O 2.382 3.765 0.589", "O 4.590 2.746 1.777", "O -0.483 1.364 0.342", "H -0.319 -1.857 1.751", "H -1.655 -0.268 -3.710", "H -0.189 1.387 -2.733", "H -2.557 1.391 -2.184", "H -1.534 -3.964 -1.276", "H -3.584 -4.220 -0.017", "H -3.472 -2.642 -1.848", "H -4.431 -0.772 2.451", "H -5.021 -0.559 0.112", "H -4.904 1.411 1.516", "H 0.937 -3.063 -1.443", "H 0.312 -1.664 -1.660", "H 2.359 -1.495 -1.287", "H 1.326 -0.600 1.392", "H 4.475 1.430 1.022", "H 2.189 2.890 0.179", "H 1.623 3.947 1.163", "H 4.462 2.615 2.730", "H 3.780 3.228 1.460", "H -0.511 1.812 1.201", "H 0.473 1.340 0.073"], "intermediate 1": ["O -0.230 -0.965 1.388", "Si -1.449 -0.518 0.333", "O -1.085 -0.525 -1.288", "Si -1.373 0.481 -2.576", "O -2.252 -2.012 0.371", "Si -2.745 -3.117 -0.734", "O -2.697 0.404 0.874", "Si -4.256 0.064 1.305", "O 1.124 -2.215 -1.840", "O 3.212 -1.023 -0.921", "P 2.938 0.130 0.099", "O 2.351 -0.487 1.425", "O 4.375 0.598 0.456", "O 2.031 1.197 -0.441", "O 2.325 3.748 0.605", "O 4.543 2.759 1.794", "O -0.478 1.270 0.314", "H -0.332 -1.879 1.699", "H -1.609 -0.381 -3.756", "H -0.198 1.346 -2.821", "H -2.568 1.312 -2.303", "H -1.588 -3.851 -1.309", "H -3.633 -4.084 -0.046", "H -3.496 -2.476 -1.844", "H -4.296 -0.810 2.501", "H -4.984 -0.586 0.190", "H -4.899 1.360 1.621", "H 0.960 -3.067 -1.407", "H 0.331 -1.673 -1.645", "H 2.380 -1.502 -1.279", "H 1.355 -0.640 1.421", "H 4.452 1.456 1.031", "H 2.136 2.868 0.203", "H 1.562 3.934 1.174", "H 4.415 2.619 2.745", "H 3.726 3.231 1.479", "H -0.537 1.779 1.138", "H 0.489 1.256 0.044"], "saddle 2": ["O -1.433 -0.853 -0.700", "Si -1.219 0.711 -0.102", "O -2.103 2.043 -0.580", "Si -3.363 2.876 0.076", "O -2.273 0.381 1.229", "Si -3.411 -0.720 1.614", "O -0.085 1.074 -1.461", "Si -0.105 2.430 -2.412", "O 5.318 -2.571 -1.983", "O 4.193 -0.548 -0.920", "P 2.706 -0.629 -0.508", "O 2.505 -2.008 0.177", "O 1.783 -0.549 -1.755", "O 2.426 0.555 0.420", "O 0.090 -0.687 3.166", "O 0.099 0.930 0.973", "O 0.168 -2.467 1.005", "H -1.032 -1.012 -1.567", "H -3.019 3.410 1.417", "H -4.583 2.039 0.180", "H -3.639 4.011 -0.838", "H -4.377 -0.946 0.507", "H -2.815 -2.032 1.980", "H -4.164 -0.213 2.791", "H 1.096 2.316 -3.280", "H 0.013 3.679 -1.623", "H -1.298 2.497 -3.288", "H 5.241 -3.357 -1.416", "H 4.888 -2.821 -2.817", "H 4.624 -1.381 -1.350", "H -0.450 -2.019 0.384", "H 0.993 0.146 -1.684", "H -0.624 -0.733 3.821", "H 0.910 -0.654 3.685", "H -0.025 0.501 1.855", "H 1.334 0.769 0.662", "H 1.530 -2.220 0.507", "H 0.104 -1.945 1.837"], "the products' complex": ["O 0.183 -2.412 -0.741", "Si 1.294 -1.208 -0.815", "O 2.751 -1.749 -1.258", "Si 4.290 -2.232 -0.918", "O 0.810 -0.136 -1.958", "Si 1.502 0.771 -3.173", "O -0.851 2.484 0.510", "Si 0.490 3.426 0.238", "O -1.862 0.717 -1.401", "O -0.819 0.211 1.858", "P -2.134 -0.518 1.890", "O -3.238 0.299 2.642", "O -2.116 -1.859 2.680", "O -2.639 -0.872 0.451", "O 1.402 -0.559 0.659", "O -0.587 -3.623 1.625", "O -3.291 2.771 1.842", "H -0.139 -2.835 -1.552", "H 4.306 -3.697 -0.700", "H 5.144 -1.885 -2.076", "H 4.776 -1.538 0.299", "H 2.829 1.263 -2.738", "H 1.647 -0.069 -4.384", "H 0.588 1.901 -3.438", "H 1.119 3.825 1.521", "H 0.015 4.620 -0.494", "H 1.487 2.693 -0.580", "H -1.589 1.493 -0.864", "H -1.012 0.354 -1.723", "H -0.310 -3.252 0.754", "H -3.288 1.282 2.369", "H 0.567 -0.290 1.131", "H -2.334 -0.245 -0.308", "H -2.445 2.853 1.344", "H -1.053 -4.448 1.419", "H -1.520 -2.592 2.272", "H -3.222 3.411 2.568", "H -0.752 1.647 1.050"], "saddle 3": ["O -1.398 -0.681 -1.086", "Si -0.866 0.704 -0.278", "O -1.614 2.181 -0.483", "Si -2.725 3.022 0.392", "O -1.801 0.302 1.114", "Si -2.993 -0.690 1.604", "O 0.209 1.082 -1.656", "Si 0.397 2.533 -2.415", "O -0.627 -3.154 -0.249", "O 4.475 -0.440 -1.754", "P 3.104 -0.696 -0.987", "O 3.258 -2.026 -0.312", "O 1.970 -0.744 -2.082", "O 2.826 0.500 -0.071", "O 0.759 -0.874 2.919", "O 0.553 0.654 0.700", "O 1.408 -2.820 1.231", "H -1.096 -0.719 -2.007", "H -2.221 3.336 1.751", "H -4.008 2.286 0.505", "H -2.967 4.291 -0.337", "H -3.591 -0.129 2.844", "H -4.071 -0.825 0.589", "H -2.478 -2.049 1.915", "H -0.799 2.921 -3.202", "H 1.532 2.358 -3.358", "H 0.743 3.626 -1.473", "H -0.939 -2.266 -0.561", "H -0.376 -3.637 -1.051", "H 4.508 0.388 -2.265", "H 0.574 -2.957 0.626", "H 1.262 -0.013 -1.983", "H 0.000 -1.090 3.486", "H 1.468 -0.603 3.525", "H 0.490 0.201 1.578", "H 1.673 0.613 0.313", "H 2.177 -2.486 0.622", "H 1.187 -2.099 1.895"], "intermediate 2": ["O -0.822 -0.837 -1.318", "Si -0.618 0.630 -0.474", "O -1.470 2.022 -0.843", "Si -2.687 2.850 -0.109", "O -1.779 0.121 0.709", "Si -3.057 -0.887 0.777", "O 0.592 1.131 -1.725", "Si 0.696 2.625 -2.424", "O 0.326 -2.884 -0.149", "O 4.746 -0.998 -1.206", "P 3.201 -0.961 -0.873", "O 2.808 -2.335 -0.441", "O 2.461 -0.482 -2.160", "O 3.028 0.143 0.218", "O 0.094 -0.244 3.208", "O 0.613 0.703 0.678", "O -0.053 -2.845 2.359", "H -0.403 -0.847 -2.193", "H -2.341 3.188 1.293", "H -3.960 2.089 -0.125", "H -2.874 4.105 -0.877", "H -3.935 -0.767 -0.418", "H -2.642 -2.310 0.892", "H -3.859 -0.544 1.979", "H -0.417 2.901 -3.363", "H 1.960 2.611 -3.208", "H 0.789 3.716 -1.425", "H 0.137 -2.853 0.872", "H -0.175 -2.122 -0.591", "H 5.122 -0.166 -1.544", "H 1.326 -2.686 -0.274", "H 1.684 0.205 -2.009", "H -0.722 0.102 3.604", "H 0.788 -0.074 3.866", "H 0.366 0.396 1.582", "H 2.043 0.409 0.424", "H -0.933 -3.187 2.584", "H -0.032 -1.919 2.708"], "saddle 4": ["O -0.826 -0.818 -1.300", "Si -0.630 0.625 -0.432", "O -1.427 2.028 -0.844", "Si -2.687 2.875 -0.204", "O -1.803 0.144 0.729", "Si -3.062 -0.885 0.836", "O 0.629 1.139 -1.713", "Si 0.704 2.646 -2.420", "O 0.345 -2.895 -0.161", "O 4.732 -1.007 -1.242", "P 3.183 -0.967 -0.898", "O 2.804 -2.356 -0.482", "O 2.410 -0.431 -2.112", "O 3.066 0.085 0.268", "O 0.092 -0.275 3.211", "O 0.610 0.692 0.697", "O -0.028 -2.876 2.351", "H -0.420 -0.828 -2.180", "H -2.424 3.237 1.210", "H -3.954 2.109 -0.284", "H -2.819 4.113 -1.007", "H -3.966 -0.784 -0.341", "H -2.618 -2.299 0.950", "H -3.839 -0.542 2.055", "H -0.420 2.884 -3.352", "H 1.967 2.634 -3.200", "H 0.782 3.727 -1.413", "H 0.163 -2.873 0.860", "H -0.162 -2.135 -0.589", "H 5.102 -0.171 -1.577", "H 1.351 -2.691 -0.297", "H 1.547 0.353 -1.929", "H -0.731 0.047 3.613", "H 0.784 -0.102 3.870", "H 0.365 0.386 1.602", "H 2.104 0.372 0.463", "H -0.912 -3.215 2.563", "H -0.011 -1.950 2.699"], "intermediate 3": ["O -0.840 -0.769 -1.294", "Si -0.699 0.612 -0.352", "O -1.436 2.014 -0.820", "Si -2.717 2.906 -0.284", "O -1.853 0.123 0.784", "Si -3.112 -0.911 0.919", "O 0.651 1.210 -1.734", "Si 0.643 2.722 -2.466", "O 0.341 -2.909 -0.223", "O 4.803 -1.144 -1.078", "P 3.217 -1.048 -0.918", "O 2.765 -2.464 -0.655", "O 2.590 -0.356 -2.103", "O 3.046 -0.139 0.375", "O 0.158 -0.258 3.213", "O 0.583 0.699 0.702", "O 0.040 -2.854 2.310", "H -0.433 -0.731 -2.173", "H -2.511 3.324 1.123", "H -3.979 2.135 -0.390", "H -2.794 4.102 -1.153", "H -4.025 -0.812 -0.249", "H -2.649 -2.317 1.031", "H -3.866 -0.559 2.147", "H -0.520 2.871 -3.363", "H 1.889 2.759 -3.268", "H 0.680 3.800 -1.456", "H 0.197 -2.870 0.799", "H -0.162 -2.143 -0.631", "H 5.233 -0.304 -1.313", "H 1.362 -2.731 -0.407", "H 1.462 0.588 -1.898", "H -0.652 0.054 3.647", "H 0.871 -0.086 3.848", "H 0.373 0.402 1.621", "H 2.113 0.220 0.494", "H -0.832 -3.204 2.549", "H 0.059 -1.933 2.667"], "saddle 5": ["O 1.275 -1.869 -0.288", "Si 0.969 -0.603 -1.314", "O 2.438 -0.337 -2.022", "Si 4.054 -0.077 -2.007", "O 0.048 -0.889 -2.628", "Si 0.270 -0.948 -4.266", "O -1.125 -0.951 -0.400", "Si -2.493 -1.110 -1.327", "O 0.709 0.834 -0.509", "O 1.082 -1.792 2.480", "P 0.142 -0.567 2.878", "O 0.816 0.730 2.233", "O -1.214 -0.786 2.207", "O 0.142 -0.383 4.356", "O -2.571 1.339 2.250", "O -1.427 2.024 4.492", "O -1.615 2.323 0.077", "H 2.143 -2.284 -0.417", "H 4.731 -1.122 -1.200", "H 4.349 1.257 -1.425", "H 4.551 -0.129 -3.402", "H -1.047 -1.266 -4.860", "H 1.249 -2.004 -4.614", "H 0.747 0.362 -4.768", "H -2.447 -2.355 -2.126", "H -3.646 -1.178 -0.393", "H -2.668 0.054 -2.223", "H -0.841 1.768 -0.170", "H 1.371 1.518 -0.706", "H 1.143 -1.918 1.498", "H 0.750 0.792 1.248", "H -1.206 -0.918 0.598", "H -2.100 0.411 2.222", "H -2.194 1.751 3.100", "H -1.275 3.230 0.125", "H -2.031 2.051 5.251", "H -2.196 1.828 1.429", "H -0.880 1.215 4.621"]}, "run_times": ["search by a learned potential (OrbMol-v2) plus a model of solvation (38 atoms): 1,111 s on 32 vCPUs (AMD EPYC).", "convergence of saddles, with the descents to their ends, by B3LYP-D4 in C-PCM water, in PySCF, 9 runs (38 atoms): 829 to 2,278 s each on 16 vCPUs (AMD EPYC, Intel Xeon).", "relaxation of the lowest candidates by B3LYP-D4 in C-PCM water, in PySCF, 9 runs (38 atoms): 102 to 1,484 s each on 16 vCPUs (AMD EPYC, Intel Xeon).", "vibrations by B3LYP-D4 in C-PCM water, in PySCF, 22 runs (38 atoms): 934 to 1,501 s each on 32 vCPUs (AMD EPYC, Intel Xeon).", "def2-TZVPD single points in PySCF, in four functionals in SMD water, and in ωB97M-V also in C-PCM and a vacuum, 13 runs (38 atoms): 810 to 1,158 s each on 16 vCPUs (AMD EPYC, Intel Xeon).", "search by a learned potential (OrbMol-v2) plus a model of solvation, 4 runs (15 to 20 atoms): 133 to 636 s each on 16 vCPUs (AMD EPYC, Intel Xeon).", "relaxation of the lowest candidates by B3LYP-D4 in C-PCM water, in PySCF, 3 runs (18 to 20 atoms): 146 to 395 s each on 8 vCPUs (AMD EPYC).", "vibrations by B3LYP-D4 in C-PCM water, in PySCF, 4 runs (15 to 20 atoms): 145 to 352 s each on 16 vCPUs (AMD EPYC, Intel Xeon).", "def2-TZVPD single points in PySCF, in four functionals in SMD water, and in ωB97M-V also in C-PCM and a vacuum, 6 runs (3 to 20 atoms): 18 to 464 s each on 4 vCPUs (AMD EPYC, Intel Xeon).", "search by a learned potential (OrbMol-v2) plus a model of solvation, 2 runs (3 to 6 atoms): 10 to 18 s each on 4 vCPUs (AMD EPYC).", "relaxation of the lowest candidates by B3LYP-D4 in C-PCM water, in PySCF, 3 runs (3 to 15 atoms): 17 to 315 s each on 4 vCPUs (AMD EPYC, Intel Xeon).", "vibrations by B3LYP-D4 in C-PCM water, in PySCF, 2 runs (3 to 6 atoms): 7 to 21 s each on 4 vCPUs (AMD EPYC)."]}